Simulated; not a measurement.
{"formula": "AgGaS2", "space_group": "Pna2_1", "property": "point defect", "of": {"defect": "Si on Ga's site"}, "method": {"name": "r²SCAN supercell at one k-point, searched from several starting structures in PBEsol, corrected for its size, and set against HSE06's band edges", "program": "VASP 6.6.1, with our DFT code for the band edges and the permittivity, and pydefect 0.10.1 for the correction"}, "notes": ["Charges from +1 to −1 were calculated, in a supercell of 64 atoms whose images lie 12.3 Å apart. There, at one mean-value k-point, away from Γ, VASP relaxed ten defect structures with PBEsol, and then, with r²SCAN, the best at each charge that the defect held. A relaxation stops, often at its first step in the second functional, once it is predicted to gain under 4 meV more in the first or 8 meV in the second, and that gain is counted. One that runs out of steps may have up to 50 meV left. The size correction (after Kumagai and Oba) uses a static permittivity of 8.7 to 9.1 by axis.", "Only the nearest neighbours are listed, so longer bonds may be left out.", "The remaining notes are on the crystal's structure and ground state.", "r²SCAN puts Cu's and Ag's filled d levels too high, so such a compound's gap is typically 0.6 to 1.1 eV too narrow, and can close."], "caution": "Some of these results are doubtful; see the notes after them.", "values": {"host_band_gap_eV": 2.38, "stable_charges": [1, 0], "transition_levels": [{"charges": "+1/0", "above_valence_band_eV": 2.35, "below_conduction_band_eV": 0.03, "kind": "shallow donor"}], "formation_energy_with_fermi_level_at_valence_band_top_eV": {"+1": -0.79, "0": 1.56, "-1": 4.18}, "formation_energy_with_fermi_level_in_mid_gap_eV": 0.4, "growth_for_these_energies": {"favours_the_defect": "most", "chemical_potentials_from_elements_at_0_K_eV": {"Si": -0.35, "Ga": -0.58}, "in_equilibrium_with": ["elemental Ag", "solid AgGaSiS₄ from Alexandria"]}}, "structure": {"cell": {"a": 6.631, "b": 8.043, "c": 6.478}, "sites": [["Ag", "4a", 0.0856, 0.1263, 0], ["Ga", "4a", 0.0689, 0.6261, 0.008], ["S", "4a", 0.0589, 0.6083, 0.6545], ["S", "4a", 0.1001, 0.1404, 0.6097]], "relaxed_in": "r²SCAN", "starting_structure": "a guess, made by putting other elements into another crystal's structure, and relaxing or resizing it with learned potentials"}, "ground_state": {"method": "r²SCAN", "program": "our DFT code", "energy_above_hull_meV_per_atom": 0, "magnetic_order": "none"}, "notes_on_the_results": {"notes": ["Aligned by the mean electrostatic potential, HSE06's valence-band top lies 0.48 eV below r²SCAN's, and its conduction-band bottom 0.22 eV above r²SCAN's, whose gap is 1.68 eV with the supercell's settings. Unless it is said below, a deep level stays put while those edges move, so its depth changes by that edge's shift.", "The level (+1/0) is shallow: no deeper state of its electron was found by a search that began in PBEsol, and a hydrogen-like model with a calculated band mass of 0.19 free-electron masses binds it by roughly 0.033 eV. No negative state was found to be stable in the gap (though the crossing (+1/−1) lies only 0.10 eV inside the conduction band).", "At a charge of +1, it has 4 S at 2.16 Å, where Ga had 4 S at 2.29 Å.", "At a charge of −1 it or the atoms near it can rearrange, but the best such structure that was found misses being stable by 0.23 eV where it comes nearest: it has 3 S at 2.26 to 2.30 Å, where Ga had 4 S at 2.29 Å (of which 1 S is now 3.64 Å away), and lies 1.5 Å off the site.", "With the Fermi level less than 0.79 eV above the valence-band top its energy is below zero, so it would form until it had pushed the Fermi level back.", "Another form of this crystal is 3 meV per atom lower, so this one may be unstable to a distortion that this supercell can't hold."], "on_the_method": {"known_error": "Twenty donors' levels were 0.15 eV from measured ones on average, but the seven deeper than 0.1 eV were 0.4 off and the worst 1.4; formation energies were 0.5 eV off for Schottky and Frenkel pairs, nearly all in halides, and a like calculation of neutral oxygen vacancies was 0.8 eV off."}}, "run_times": {"this_property": ["Our DFT code, r²SCAN single point (16 atoms, 36 k-points): 17 s on 4 vCPUs (AMD EPYC).", "Our DFT code, HSE06 single point with band energies (16 atoms, 36 k-points, bands at 1 k-point): 1.8 min on 16 vCPUs (AMD EPYC).", "Our DFT code, r²SCAN single point with band energies (16 atoms, 64 k-points, bands at 4 k-points): 21 s on 4 vCPUs (AMD EPYC).", "Our DFT code, r²SCAN DFPT Γ-point phonons, permittivity and Born charges with their ground state (16 atoms, 48 k-points, further k-points of its own for the field's response): 1.9 min on 16 vCPUs (AMD EPYC).", "pydefect, finite-size charge corrections, 15 runs: 2 s each on 4 vCPUs (Intel Xeon), summing to 30 s.", "Its runs, timed or not, include those on the perfect crystal, and any on an element, but not those behind its hull of competing phases."]}}